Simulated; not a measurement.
{"material": "amorphous As₁₀Se₇₆S₁₄", "nominal_atomic_percent": {"As": 10.0, "S": 14.0, "Se": 76.0}, "how_its_cells_were_made": "A learned potential (a NEP) cooled 6 melts of about 100 atoms (starting temperature 1200 K) at 0.7 K/ps, under 0.3 GPa, and another, PET-MAD, annealed them. VASP, in r²SCAN+rVV10 without spin, then relaxed each glass's atoms and volume at 0 K. The melts were cooled under a load, which was chosen to bring six trial glasses near their measured densities. So fast a quench leaves more disorder than a real glass has, and the composition may really crystallise or unmix.", "cells": 6, "density": {"method": "The volume that VASP's r²SCAN+rVV10 gave after the learned potential's quench.", "known_error": "It was about 4% under the measured density in 32 chalcogenide glasses and films.", "g_per_cm3": 3.94}, "thermal_conductivity": {"method": "Calculated by the harmonic theory of Allen and Feldman, in r²SCAN+rVV10 without spin, by our plane-wave PAW DFT code. That relaxed each cell's atoms again at its volume, to 0.003 eV/Å, and found its force constants by perturbation theory, at 300 eV and Γ. They were interpolated to 4×4×4 wavevectors, with the long-ranged forces of the Born charges. Those forces are left out in cells 1 and 2, where the filled and empty levels at that k-point, which may be a defect's, lie within 0.5 eV, and the levels there are smeared by 0.05 eV. A mode's diffusivity sums its couplings to the others by the heat flux, and we gave that sum's delta function a Gaussian's standard deviation of 0.36 to 0.37 meV, which is four spacings of the lower half of the modes. The modes have Bose–Einstein statistics, and the structure is frozen at every temperature. Anharmonicity, the long free paths of sound waves, any electrons' heat and a film's interfaces are left out.", "known_error": "It usually reads low, and it failed its check on changes. For about 35 chalcogenide glasses and films at room temperature, it gave a median of about 0.75 of the measured value, and 0.6 to 1.15 for eight in ten. Most bulk selenides read about 0.7, as did Ge₂Sb₂Te₅, the best-measured film, while one laboratory's films and two Te-rich glasses mostly read high. It followed the changes among bulk Ge–Ga–Se glasses, but among like tellurides it did worse than assuming none. Other temperatures are unchecked, and many such glasses soften or crystallise below 600 K.", "numerical_tests": "In tests on about ten chalcogenide cells, another k-point moved the value at 300 K by up to 4%, and the recommended 500 eV by about 1% at most. Leaving out the Born charges' forces lowered it by 2 to 6%. VASP's force constants, with our own sum, gave 7% more in one cell. Twice the atoms moved GeSe₂'s by −1 ± 3%.", "cautions": ["Some of these results are doubtful; see the notes after them."], "at_300_k_w_per_m_k": 0.128, "its_standard_error_over_the_cells": 0.006, "by_cell_at_300_k_w_per_m_k": {"1": 0.122, "2": 0.132, "3": 0.111, "4": 0.117, "5": 0.143, "6": 0.144}, "thermal_diffusivity_at_300_k_mm2_per_s": 0.0992, "by_temperature_w_per_m_k": {"100 K": 0.12, "150 K": 0.125, "200 K": 0.127, "250 K": 0.128, "300 K": 0.128, "400 K": 0.129, "500 K": 0.129, "600 K": 0.129}, "notes_on_the_results": {"cautions": ["In cells 2 and 4, some interpolated modes away from Γ are imaginary, and are left out."]}}, "minimum_thermal_conductivity": {"method": "Cahill and Pohl's formula, for comparison, with the speeds of sound from Voigt's averages of VASP's r²SCAN+rVV10 elastic constants. For those a learned potential proposed how the ions follow a strain.", "known_error": "It reads high. For about 35 chalcogenides, the value at 300 K was a median 1.3 times the measured one, and 1.1 to 2.1 for eight in ten. Such cells' Young's moduli average about 14% under the measured ones, so the speeds are probably a little low.", "longitudinal_and_transverse_speeds_km_per_s": [2.04, 1.09], "at_300_k_w_per_m_k": 0.24, "at_high_temperature_w_per_m_k": 0.24}, "thermodynamics": {"method": "Our harmonic sums over the same r²SCAN+rVV10 modes of our DFT code, at constant volume.", "known_error": "They weren't checked against measurements. They leave out anharmonicity, expansion, the glass transition and the configurational entropy.", "heat_capacity_j_per_g_k": {"100 K": 0.24, "150 K": 0.284, "200 K": 0.307, "250 K": 0.319, "300 K": 0.327, "400 K": 0.335, "500 K": 0.339, "600 K": 0.341}, "vibrational_entropy_at_300_k_j_per_k_and_mole_of_atoms": 42.7, "zero_point_energy_mev_per_atom": 27.0}, "vibrations": {"method": "Our sums over the same harmonic r²SCAN+rVV10 modes and Allen–Feldman diffusivities of our DFT code, with the cells pooled. A participation ratio is 1 where all atoms share a mode's energy equally.", "known_error": "They weren't checked against measurements. In four cells of various glasses, VASP's wavenumbers agreed within about 5 cm⁻¹ (root mean square). So small a cell describes the lowest band poorly, and overstates a localised mode's participation ratio.", "columns": ["per cent of the modes", "their mean diffusivity in mm²/s", "per cent of the conductivity at 300 K", "their mean participation ratio at Γ", "per cent of the infrared intensity at Γ, by the Born charges of cells 3, 4, 5 and 6"], "by_wavenumber_per_cm": {"0 to 50": [20.7, 0.257, 56.7, 0.46, 2.7], "50 to 100": [24.8, 0.12, 31.6, 0.41, 8.9], "100 to 150": [15.2, 0.049, 7.7, 0.25, 10.5], "150 to 200": [5.0, 0.009, 0.4, 0.06, 10.5], "200 to 250": [14.3, 0.016, 2.2, 0.11, 35.3], "250 to 300": [11.5, 0.011, 1.2, 0.1, 14.4], "300 to 350": [4.0, 0.003, 0.1, 0.03, 9.5], "350 to 400": [3.6, 0.002, 0.1, 0.03, 6.8], "400 to 450": [0.3, 0.0, 0.0, 0.02, 0.4], "450 to 500": [0.3, 0.0, 0.0, 0.02, 0.5], "500 to 550": [0.1, 0.0, 0.0, 0.02, 0.3]}}, "dielectric_response": {"method": "Perturbation theory in r²SCAN+rVV10 by our DFT code, on one shifted k-point, with the ions' part from the harmonic modes at Γ. One soft mode can dominate that part in a cell, so these are medians over cells 3, 4, 5 and 6.", "known_error": "These weren't checked against measurements, and defect levels in a quenched cell's gap can inflate them. In 99 chalcogenide cells the electronic constant was a median 6% above that of a method in VASP, and the static one 9%. In cell 4, the program warned that the k-points may be too few for this response.", "electronic_dielectric_constant": 7.2, "static_dielectric_constant": 9.35, "mean_born_charges_e": {"As": 1.71, "S": -0.43, "Se": -0.14}}, "run_times": ["r²SCAN+rVV10 relaxation, perturbation theory and Allen–Feldman sums in our DFT code, 2 runs (100 atoms): 914 to 1,043 s each on 16 vCPUs (AMD EPYC).", "r²SCAN+rVV10 relaxation, perturbation theory with a field and Allen–Feldman sums in our DFT code, 4 runs (100 atoms): 1,079 to 1,162 s each on 16 vCPUs (AMD EPYC)."]}